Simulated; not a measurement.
{"formula": "BaCeNi2As2", "space_group": "P-3m1", "property": "magnetic ground state among collinear orders", "method": {"name": "r²SCAN", "program": "dft", "known_error": "On compounds of Ce, Yb and the actinides in our tests, it told rightly whether a magnet has a net moment or is an antiferromagnet in 29 of 41, and gave moments to 30 of 43 that have no magnetic order. Its competing phases and elements may have used any of our builds. Put on one zero, their energies agreed within 0.13 meV per atom in nine of ten, but about one magnetic run in fifty ended in another state."}, "notes": ["The moments are spins alone, and a site's is that within a sphere whose radius is about 0.4 of its atom's shortest bond.", "r²SCAN leaves the 4f electron of trivalent Ce at the Fermi level, which can make an insulator a metal. A partly filled 4f shell has several states in r²SCAN, and a calculation can end in one that is up to 0.1 eV per atom above the lowest.", "The moment on Ce is the spin alone, without the orbital moment, which opposes the spin and is usually larger."], "caution": "Some of these results are doubtful; see the notes after them.", "values": {"magnetic_order": "antiferromagnetic", "kind_of_order_is_decided_in_this_method": true, "net_moment_μB_per_formula_unit": 0.0, "site_moments_μB": {"Ce": [0.41, -0.41]}, "list_of_orders": [{"order": "the ground state's order (spins opposed in 2/3 of the Ce–Ce pairs at 4.14 Å, 2/3 at 7.18 Å and all at 8.61 Å)", "energy_meV_per_magnetic_atom": -8.2}, {"order": "spins opposed in 2/3 of the Ce–Ce pairs at 4.14 Å, 1/3 at 7.18 Å and all at 8.61 Å", "energy_meV_per_magnetic_atom": -7.3}, {"order": "spins opposed in 2/3 of the Ce–Ce pairs at 4.14 Å, 2/3 at 7.18 Å and none at 8.61 Å", "energy_meV_per_magnetic_atom": -6.0}, {"order": "no moments", "energy_meV_per_magnetic_atom": -0.8}, {"order": "parallel spins", "energy_meV_per_magnetic_atom": 0}]}, "structure": {"cell": {"a": 4.148, "c": 8.577}, "sites": [["Ba", "1a", 0, 0, 0], ["Ce", "1b", 0, 0, 0.5], ["Ni", "2d", "1/3", "2/3", 0.2905], ["As", "2d", "1/3", "2/3", 0.7239]], "relaxed_in": "r²SCAN", "starting_structure": "a calculated one from the Alexandria database"}, "ground_state": {"method": "r²SCAN", "program": "dft", "energy_above_hull_meV_per_atom": 24}, "notes_on_the_results": {"notes": ["By their coarse meshes of k-points, the list's energies can be several meV off.", "Spins are opposed in 2/3 of the Ce–Ce pairs at 4.15 Å. The spins form alternating (011) layers, 3.3 Å apart. DFT often gives a metal weak moments that the real one lacks, so this one's may not be real.", "This is the lowest state found from six collinear starts. The list's distances and energies, per Ce, are from rougher runs with fewer k-points, on the structure relaxed from parallel spins. With the two compared states relaxed and with the full k-points, this state lies 10.6 meV per Ce below parallel spins. The list leaves out further states, from +1.2 up."]}}